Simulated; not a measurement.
{"formula": "InGaSeS2", "space_group": "Cmc2_1", "property": "refractive index and optical absorption", "method": {"name": "r²SCAN+rVV10 by independent particles, moved to HSE06's gap, without excitons, local fields, phonons or spin–orbit coupling", "program": "dft", "known_error": "In our tests on 54 crystals with direct gaps over 1.2 eV, it missed the refractive index measured below the gap by 3% on average, while Abbe numbers were about a quarter too high, and absorption near the edge was often only half the measured."}, "notes": ["Local fields would lower the index and the absorption most for light polarised perpendicular to its layers. In our tests on four layered semiconductors, that index less the one within the layers was 0.2 to 0.6 too high, so a large birefringence may be half the real one, and a small one many times too small or of the wrong sign.", "The onsets share the error of HSE06's gap. In our tests on 150 semiconductors to which it gave 1 to 4 eV, HSE06 missed the measured gap by 0.3 eV on average, and was up to about 1 eV too narrow in ionic ones.", "The remaining notes are on the crystal's structure and ground state.", "The gap in r²SCAN+rVV10 is typically 20 to 30% too narrow, by our tests."], "structure": {"cell": {"a": 3.846, "b": 19.529, "c": 6.216}, "sites": [["In", "4a", 0, 0.1689, 0], ["Ga", "4a", 0, 0.3827, 0.0529], ["Se", "4a", 0, 0.0609, 0.7096], ["S", "4a", 0, 0.2794, 0.2396], ["S", "4a", 0, 0.3914, 0.6948]], "relaxed_in": "r²SCAN+rVV10", "starting_structure": "a calculated one, made by putting other elements into a structure from the Materials Project or the Crystallography Open Database and relaxing it with the learned potential PET-OMat"}, "values": {"refractive_index_at_long_wavelengths": 2.56, "electronic_permittivity": 6.55, "refractive_index_at_589_nm": 2.75, "refractive_index_at_589_nm_by_polarisation": {"along a": 2.77, "along b": 2.7, "along c": 2.79}, "birefringence_at_long_wavelengths": 0.095, "birefringence_at_589_nm": 0.092, "abbe_number": null, "onset_of_direct_absorption_at_1_per_μm_eV": 2.59, "onset_above_band_gap_eV": 0.21, "onset_of_direct_absorption_at_10_per_μm_eV": 3.44, "direct_absorption_at_589_nm_per_μm": 0, "efficiency_of_an_ideal_solar_cell_0.5_μm_thick_by_direct_absorption_percent": 9.7}, "ground_state": {"method": "r²SCAN+rVV10", "program": "dft", "energy_above_hull_meV_per_atom": 0, "magnetic_order": "none"}, "notes_on_the_results": {"notes": ["Every transition is moved up by 0.46 eV, which makes the least direct gap 2.54 eV, as in HSE06. The band gap in HSE06 is 2.38 eV, and without phonons nothing is absorbed between the two.", "The transition across r²SCAN+rVV10's least direct gap, at Γ, is allowed: its Kane energy 2|p|²/m is 4.50 eV, as a mean over polarisations (0.00 along a, 8.7 along b and 4.8 along c). That is summed over the 2 transitions within about 0.03 eV of the lowest.", "Some polarisation reaches 1 per μm at 2.55 eV, and at 2.76 eV all of them do, a spread of 0.21 eV. By axis, it is first reached at 2.76 eV along a, 2.55 eV along b and 2.61 eV along c.", "Up to 10 eV, the mean ε₂, smoothed, has peaks of 8.6 at 5.1 eV and 11 at 6.6 eV.", "The mean index rises by 0.2292 from 656 to 486 nm, for an Abbe number of 7.6, which doesn't count, since the crystal absorbs at or near those wavelengths.", "Sunlight (AM1.5G) offers 7.8 mA/cm² above the band gap of 2.38 eV, of which a film 500 nm thick on a mirror, with no reflection at its front, absorbs 5.1 by direct transitions. With only the radiative loss of a perfect absorber with that gap, a film's efficiency would be 9.7%."]}, "run_times": {"this_property": ["HSE06 single point with band energies (10 atoms, 48 k-points, bands at 5 k-points): 34 s on 16 vCPUs (AMD EPYC).", "r²SCAN+rVV10 single point with independent-particle optics, 2 runs (10 atoms, 80 k-points): 33 s (1 k-point for the optics, 18 empty bands) and 4.5 min (44 empty bands) on 4 vCPUs (AMD EPYC).", "Together these used 29 vCPU-minutes."]}}